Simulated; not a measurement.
{"subject": "InAlP₂ with Zn on 3.12% of the Al sites (3.4×10²⁰ cm⁻³)", "series": ["Dopants on 3.12% of the Al sites of InAlP₂ (3.4×10²⁰ cm⁻³)", "Zn on Al in InAlP₂"], "host": {"name": "InAlP₂", "space_group": "P-4m2", "conventional_vectors_ang": {"a": [0.0, -4.016, 0.0], "b": [4.016, 0.0, 0.0], "c": [0.0, 0.0, 5.694]}, "about": "Its lattice was relaxed beforehand in our DFT code, with r²SCAN. It's an ordered model of an alloy whose real crystals are usually disordered.", "conduction_edge_at": "M", "valence_edge_at": "Γ"}, "cell": {"about": "One neutral dopant in a periodic cell with the undoped lattice, so the dopants form an ordered array, all of them substitutional, with no pairs, clusters or compensating defects. It doesn't show whether so much can be dissolved, or how much of it would be active in a real sample. In particular, one neutral dopant can't form a negative DX centre by taking another's electron.", "formula": "In32Al31P64Zn", "nearest_dopants_apart_ang": 16.1, "vectors_ang": [[16.066, 0.0, 0.0], [0.0, 16.066, 0.0], [8.033, 8.033, 11.388]]}, "structure": {"method": "r²SCAN in VASP 6.6.1 (our patched build), on a k-mesh of 3×3×3, through Γ, with our own optimiser. PBEsol first relaxed 6 starts with no symmetry in a cell of 64 atoms: the dopant on its site, with its neighbours moved out or in, with a bond broken in either of two ways, and shaken. r²SCAN then relaxed the lowest few there, each with the symmetry that it nearly had, and the best once more with no symmetry and a bond stretched. The lowest, and up to three others that might be lower at this concentration, were then relaxed in this cell. A form with less symmetry is taken only if it's lower by about 0.03 eV. In r²SCAN, a dopant whose valence differs from the replaced atom's began with a moment, and unless one is given lost it, or was lower without it. A hybrid's own relaxation, which wasn't run, might trap a carrier that this leaves free.", "site": "Al site, beside 4 P", "point_group": "-42m", "keeps_the_site's_symmetry": true, "dopant's_move_ang": 0.0, "bonds_ang": ["P 2.392", "P 2.392", "P 2.392", "P 2.392"], "the_replaced_atom's_bonds_ang": ["P 2.389", "P 2.389", "P 2.389", "P 2.389"], "atoms_near_the_dopant_ang": ["Zn 0.000 0.000 0.000", "P -2.019 0.000 -1.284", "P 0.000 -2.019 1.284", "P 0.000 2.019 1.284", "P 2.019 0.000 -1.284", "In -2.014 -1.981 -2.831", "In 1.981 2.014 2.831", "In -2.014 1.981 -2.831", "In 1.981 -2.014 2.831", "In 2.014 -1.981 -2.831", "In 2.014 1.981 -2.831", "In -1.981 2.014 2.831", "In -1.981 -2.014 2.831", "Al 0.000 4.010 0.014", "Al 0.000 -4.010 0.014", "Al 4.010 0.000 -0.014", "Al -4.010 0.000 -0.014"]}, "lattice_strain": {"method": "r²SCAN in VASP 6.6.1 (our patched build): the doped cell's stress, less the undoped cell's and corrected for the plane waves' cutoff and the forces left on its atoms, over the host's stiffness. This is the strain that would free the cell, to first order, averaged over the dopant's orientations. It includes the free carriers' own effect. The bands below are at the undoped lattice, and the gap's further change is the undoped host's under this strain, in r²SCAN.", "known_error": "Against measured lattices, for 17 dopants in Si, Ge, diamond, GaAs, GaSb and two oxides, the median error in the strain over the dopants' density was 0.25 Å³, or 9%, with every sign right, which passed our check. In those oxides, Nb's in SrTiO₃ was 1% too large, and Sn's in In₂O₃ 37% too small. It has no layered host.", "mean_linear_strain_percent": -0.005, "by_axis_percent": {"across c": -0.055, "along c": 0.097}, "linear_strain_over_the_dopants'_density_ang3": -0.14, "gap's_further_change_eV": -0.005}, "bands": {"method": "Each method is a self-consistent run in VASP 6.6.1 (our patched build) on the structure above, with a Gaussian smearing of 0.08 eV and no spin–orbit coupling. Our own script unfolds its orbitals by projecting them on the host's Bloch states. A doped cell's band edge is where most of the weight of the host's edge state has gone, so the dopant's own states may lie in the gap beyond it. Where the dopant splits degenerate states, an edge or valley is the mean of those that fold onto one k-point of the cell. Changes are from the same cell with no dopant, and an edge's own shift is against the mean potential at the cores of the host's atoms beyond the dopant's neighbours. A share on an atom is that of the weight within all the atoms' spheres. Carriers count as free where over half of their orbital (or 35%, if that gives a whole number of them) lies on the host's few states nearest the edge, or nearly all on its nearest dozen, and the edge itself holds some. Two filled orbitals that share one such state evenly count as one. The plane waves reach 430 eV, with the PAW files Al_GW, In_d_GW, P_GW and Zn_GW. The undoped host's Fermi surface for that many carriers comes from fine k-meshes of its primitive cell, in the same method, at 0 K, and gives the rigid bands' values. The unfolded band's shift and slope at 4 pairs of k-points then give the values with the dopant, and those with the same carriers in a uniform background in its place. Those points lie away from the array's Bragg planes, on HSE06's surface for the nearest of 0.5, 1, 2 or 3 carriers in the cell. An ordered array also slows an orbital just by mixing in the host's states that it folds nearby, as a random alloy wouldn't. So the slope is divided by that which the same mixture of up to 14 of the nearest would have in the rigid bands. The Fermi level and the edges keep the array's repulsion between those states, except among nearly level ones, whose mean is taken. The optical mass is ne²/ε₀ωp², with ωp unscreened, so a measured plasma edge lies lower by about √ε∞. It has no enhancement by phonons. None of these functionals has the carriers' dynamical screening, which narrows a real doped crystal's gap, and only the hybrid has part of their exchange. The array folds host states near the valence edge onto each other, and the dopant's self-consistent potential mixes them. The scattering potential is the root-mean-square matrix element between those that first become nearly level, about 0.17 eV from the edge and 0.48 Å⁻¹ apart, times the cell's volume. Where a second band is nearly level at the same wavevector, the mean includes the element with it too, which may be zero by symmetry. In the Born approximation the rate of scattering between them goes as its square. It isn't a mobility, and says nothing of scattering between other states. It's left out where the dopant mixes them strongly with further levels.", "known_error": "The masses missed our check against measured plasma energies: for 10 pairs of host and dopant, HSE06's median error was 32%, and the meta-GGAs' 19 to 34%. In HSE06, Mo in In₂O₃ got no mass, and counts as a miss. P in Ge was within 1%, Sn in In₂O₃ about 10% too light, C in GaAs 45% too heavy, and Nb in SrTiO₃ 65% too light. Two labs' masses for Al in ZnO themselves differ by a factor of 1.8. The rise of the absorption edge, or of the Fermi level over the valence edge, missed our check: for 10 donors in oxides and GaN, HSE06's was always above the measured one, by a median of 0.24 eV, or 82%, and the meta-GGAs' by 0.23 to 0.29 eV. It had the right order in 39 of the 41 pairs of one lab's samples that differ by over 0.05 eV. The gap's narrowing by carriers missed our check: for Si in β-Ga₂O₃ and Zn in GaAs, HSE06 gave only about 12% of that inferred from measurements, and the meta-GGAs about 5%. In our tests on F in ZnO and Al in Si, a cutoff of 620 eV with finer grids moved the meta-GGAs' change of gap, Fermi level and mass by at most 1%. For Al in 54 atoms of Si, a finer k-mesh moved HSE06's by 3%, 1% and under 1%. The array's shape matters. For 147 dopants in two shapes of cell, scaled to one concentration, r²SCAN's change of gap differed by a median of 0.012 eV (28% of it), and for one in ten by over 0.04 eV, or more than its own size. Between two shapes of cell, for 120 donors and acceptors in r²SCAN, the dopant's effect on the Fermi level differed by a median of 0.006 eV (2% of its depth), and for one in ten by over 0.04 eV (9%). Its effect on the mass differed by under 4% of the mass for nine in ten.", "r²SCAN, a meta-GGA": {"k_mesh": "3×3×3, through Γ", "spin": "It was run without spin.", "outcome": "Each dopant gives 1 free hole to the host's valence band, or 3.4×10²⁰ cm⁻³.", "undoped_gap_eV": 1.92, "gap_change_eV": -0.024, "conduction_edge": {"shift_eV": 0.032, "weight_kept_percent": 99, "on_the_dopant_percent": 0.3}, "valence_edge": {"shift_eV": 0.056, "weight_kept_percent": 94, "on_the_dopant_percent": 1.3}, "next_valleys": [{"band": "conduction", "at": "0.21 of the way from Γ to Z", "from_the_edge_when_undoped_eV": 0.134, "change_eV": -0.007}, {"band": "conduction", "at": "R", "from_the_edge_when_undoped_eV": 0.267, "change_eV": -0.013}], "free_holes": {"with_the_dopant": {"fermi_level_below_the_valence_edge_eV": 0.142, "fermi_level_below_the_conduction_edge_eV": 2.038, "optical_mass_in_electron_masses": 0.59, "unscreened_plasma_energy_eV": 0.891}, "undoped_in_a_uniform_background": {"gap_change_eV": 0.014, "fermi_level_below_the_valence_edge_eV": 0.151, "optical_mass_in_electron_masses": 0.585, "unscreened_plasma_energy_eV": 0.896}, "undoped_with_rigid_bands": {"fermi_level_below_the_valence_edge_eV": 0.151, "optical_mass_in_electron_masses": 0.583, "optical_mass_by_axis": {"across c": 0.535, "along c": 0.712}, "unscreened_plasma_energy_eV": 0.897, "states_at_the_fermi_level_per_eV_cm3": 4.2e+21}, "rigid_bands'_change_with_spin_orbit_coupling": {"fermi_level's_depth_eV": 0.024, "optical_mass_percent": 3}}, "band_at_the_fermi_surface": {"slope_over_the_undoped_band's": 0.99, "at_each_pair_of_k_points": [0.95, 1.0, 0.99, 0.99], "with_only_the_seven_nearest_put_down_to_the_array": 1.0, "with_the_array's_own_slowing": 0.89, "weight_kept_percent": 86, "on_the_dopant_percent": 1.9, "mostly_in_its_shell": "d", "on_the_replaced_atom_when_undoped_percent": 0.2}, "scattering_potential_for_holes_eV_ang3": 140.0}, "TASK, a meta-GGA made for band gaps": {"k_mesh": "3×3×3, through Γ", "spin": "It was run without spin.", "outcome": "Each dopant gives 1 free hole to the host's valence band, or 3.4×10²⁰ cm⁻³.", "undoped_gap_eV": 2.321, "gap_change_eV": -0.031, "conduction_edge": {"shift_eV": 0.032, "weight_kept_percent": 99, "on_the_dopant_percent": 0.2}, "valence_edge": {"shift_eV": 0.063, "weight_kept_percent": 94, "on_the_dopant_percent": 1.5}, "next_valleys": [{"band": "conduction", "at": "0.21 of the way from Γ to Z", "from_the_edge_when_undoped_eV": 0.366, "change_eV": -0.005}, {"band": "conduction", "at": "R", "from_the_edge_when_undoped_eV": 0.37, "change_eV": -0.011}], "free_holes": {"with_the_dopant": {"fermi_level_below_the_valence_edge_eV": 0.144, "fermi_level_below_the_conduction_edge_eV": 2.434, "optical_mass_in_electron_masses": 0.583, "unscreened_plasma_energy_eV": 0.897}, "undoped_in_a_uniform_background": {"gap_change_eV": 0.01, "fermi_level_below_the_valence_edge_eV": 0.155, "optical_mass_in_electron_masses": 0.576, "unscreened_plasma_energy_eV": 0.902}, "undoped_with_rigid_bands": {"fermi_level_below_the_valence_edge_eV": 0.155, "optical_mass_in_electron_masses": 0.575, "optical_mass_by_axis": {"across c": 0.534, "along c": 0.677}, "unscreened_plasma_energy_eV": 0.903, "states_at_the_fermi_level_per_eV_cm3": 4.1e+21}}, "band_at_the_fermi_surface": {"slope_over_the_undoped_band's": 0.99, "at_each_pair_of_k_points": [0.94, 1.0, 0.99, 0.99], "with_only_the_seven_nearest_put_down_to_the_array": 0.99, "with_the_array's_own_slowing": 0.88, "weight_kept_percent": 84, "on_the_dopant_percent": 2.1, "mostly_in_its_shell": "d", "on_the_replaced_atom_when_undoped_percent": 0.2}, "scattering_potential_for_holes_eV_ang3": 150.0, "notes": ["This method puts another state lowest at the conduction edge's k-point than the others do, so its edge and its change of gap are that state's."]}, "LAK, a meta-GGA made for gaps and bonding": {"k_mesh": "3×3×3, through Γ", "spin": "It was run without spin.", "outcome": "Each dopant gives 1 free hole to the host's valence band, or 3.4×10²⁰ cm⁻³.", "undoped_gap_eV": 2.325, "gap_change_eV": -0.028, "conduction_edge": {"shift_eV": 0.032, "weight_kept_percent": 99, "on_the_dopant_percent": 0.3}, "valence_edge": {"shift_eV": 0.06, "weight_kept_percent": 93, "on_the_dopant_percent": 1.5}, "next_valleys": [{"band": "conduction", "at": "0.21 of the way from Γ to Z", "from_the_edge_when_undoped_eV": 0.137, "change_eV": -0.006}, {"band": "conduction", "at": "R", "from_the_edge_when_undoped_eV": 0.323, "change_eV": -0.013}], "free_holes": {"with_the_dopant": {"fermi_level_below_the_valence_edge_eV": 0.131, "fermi_level_below_the_conduction_edge_eV": 2.428, "optical_mass_in_electron_masses": 0.64, "unscreened_plasma_energy_eV": 0.856}, "undoped_in_a_uniform_background": {"gap_change_eV": 0.013, "fermi_level_below_the_valence_edge_eV": 0.141, "optical_mass_in_electron_masses": 0.631, "unscreened_plasma_energy_eV": 0.862}, "undoped_with_rigid_bands": {"fermi_level_below_the_valence_edge_eV": 0.142, "optical_mass_in_electron_masses": 0.63, "optical_mass_by_axis": {"across c": 0.585, "along c": 0.746}, "unscreened_plasma_energy_eV": 0.863, "states_at_the_fermi_level_per_eV_cm3": 4.5e+21}}, "band_at_the_fermi_surface": {"slope_over_the_undoped_band's": 0.99, "at_each_pair_of_k_points": [0.95, 1.0, 0.99, 0.99], "with_only_the_seven_nearest_put_down_to_the_array": 0.99, "with_the_array's_own_slowing": 0.87, "weight_kept_percent": 83, "on_the_dopant_percent": 2.2, "mostly_in_its_shell": "d", "on_the_replaced_atom_when_undoped_percent": 0.2}, "scattering_potential_for_holes_eV_ang3": 150.0}, "no_result": {"HSE06": "It wasn't run in this cell."}, "agreement": "The methods agree on the number of free carriers. At the undoped lattice the gap narrows in r²SCAN, TASK and LAK. Against the rigid bands', the optical mass changes by no more than 8% in r²SCAN, TASK and LAK."}, "run_times": ["PBEsol relaxation of a doped cell in VASP, 6 runs (64 atoms): 255 to 460 s each on 8 vCPUs (AMD EPYC, Intel Xeon).", "r²SCAN relaxation of a doped cell in VASP, 3 runs (64 to 128 atoms): 1,990 to 3,853 s each on 32 vCPUs (AMD EPYC).", "r²SCAN bands of the doped cell in VASP (128 atoms): 4,989 s on 32 vCPUs (Intel Xeon).", "r²SCAN bands of the undoped cell in VASP (128 atoms): 4,119 s on 32 vCPUs (AMD EPYC).", "r²SCAN bands of the undoped cell with carriers in a uniform background in VASP (128 atoms): 3,550 s on 32 vCPUs (AMD EPYC).", "TASK bands of the doped cell in VASP (128 atoms): 5,137 s on 32 vCPUs (AMD EPYC).", "TASK bands of the undoped cell in VASP (128 atoms): 4,446 s on 32 vCPUs (Intel Xeon).", "TASK bands of the undoped cell with carriers in a uniform background in VASP (128 atoms): 3,692 s on 32 vCPUs (Intel Xeon).", "LAK bands of the doped cell in VASP (128 atoms): 2,700 s on 32 vCPUs (AMD EPYC).", "LAK bands of the undoped cell in VASP (128 atoms): 3,934 s on 32 vCPUs (Intel Xeon).", "LAK bands of the undoped cell with carriers in a uniform background in VASP (128 atoms): 3,811 s on 32 vCPUs (AMD EPYC).", "r²SCAN stress of the doped cell in VASP (128 atoms): 4,917 s on 32 vCPUs (AMD EPYC).", "r²SCAN stress of the undoped cell in VASP (128 atoms): 3,994 s on 32 vCPUs (AMD EPYC)."]}